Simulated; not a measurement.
{"formula": "Cu3(SeO3)2Br2", "space_group": "C2/m", "property": "magnetic ground state among collinear orders", "method": {"name": "r²SCAN+rVV10", "program": "dft", "known_error": "On insulators without a U in our tests, it told rightly whether a magnet has a net moment or is an antiferromagnet in 124 of 135, missed measured ordered moments by 0.4 μB on average, and gave an order to 9 of 22 that really have none. Its competing phases and elements may have used any of our builds. Put on one zero, their energies agreed within 0.13 meV per atom in nine of ten, but about one magnetic run in fifty ended in another state."}, "notes": ["The moments are spins alone, and a site's is that within a sphere whose radius is about 0.4 of its atom's shortest bond.", "A label such as Cu1 counts that element's sites, in the structure's order.", "Without a U, the gap in r²SCAN+rVV10 of a compound with moments on an open d shell can be several times too narrow."], "caution": "Some of these results are doubtful; see the notes after them.", "structure": {"cell": {"a": 9.035, "b": 6.17, "c": 7.97, "beta": 108.84}, "sites": [["Cu", "2a", 0, 0, 0], ["Cu", "4i", 0.4036, 0, 0.1456], ["Se", "4i", 0.1665, 0, 0.7522], ["Br", "4i", 0.2859, 0, 0.3713], ["O", "4i", 0.3558, 0, 0.8739], ["O", "8j", 0.0882, 0.1915, 0.8648]], "relaxed_in": "r²SCAN+rVV10", "starting_structure": "a calculated one, made by putting other elements into a structure from the Materials Project or the Crystallography Open Database and relaxing it with the learned potential PET-OMat"}, "values": {"magnetic_order": "antiferromagnetic", "kind_of_order_is_decided_in_this_method": true, "net_moment_μB_per_formula_unit": 0.0, "site_moments_μB": {"Cu1": [0.57, -0.57], "Cu2": [0.6, -0.6], "Br": [0.06, -0.06], "O1": [0.04, -0.04]}, "list_of_orders": [{"order": "the ground state's order (spins opposed in none of the Cu2–Cu2 pairs at 3.29 Å, 2/3 of the Cu1–Cu2 pairs at 3.50 Å and none of the Cu2–Cu2 pairs at 5.25 Å)", "energy_meV_per_magnetic_atom": -91}, {"order": "spins opposed in none of the Cu2–Cu2 pairs at 3.29 Å, 2/3 of the Cu1–Cu2 pairs at 3.50 Å and all of the Cu2–Cu2 pairs at 5.25 Å", "energy_meV_per_magnetic_atom": -89}, {"order": "spins opposed in none of the Cu2–Cu2 pairs at 3.29 Å, all of the Cu1–Cu2 pairs at 3.50 Å and all of the Cu2–Cu2 pairs at 5.25 Å", "energy_meV_per_magnetic_atom": -89}, {"order": "spins opposed in all of the Cu2–Cu2 pairs at 3.29 Å, 2/3 of the Cu1–Cu2 pairs at 3.50 Å and none of the Cu2–Cu2 pairs at 5.25 Å", "energy_meV_per_magnetic_atom": -62}, {"order": "parallel spins", "energy_meV_per_magnetic_atom": 0}]}, "ground_state": {"method": "r²SCAN+rVV10", "program": "dft", "energy_above_hull_meV_per_atom": 0}, "notes_on_the_results": {"notes": ["By their coarse meshes of k-points, the list's energies can be several meV off.", "Spins are parallel out to 3.45 Å, and opposed in all of the Cu1–Cu2 pairs at 3.50 Å and in all of the Cu2–Cu2 pairs at 4.30 Å. The spins form alternating (010) layers, 3.1 Å apart.", "This is the lowest state found from 19 collinear starts. The list's distances and energies, per Cu, are from rougher runs with fewer k-points, on the structure relaxed from parallel spins. With the two compared states relaxed and with the full k-points, this state lies 96 meV per Cu below parallel spins. The list leaves out further states, from −88 up."]}}